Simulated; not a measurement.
{"formula": "CuCoSnS4", "space_group": "Imma", "property": "Seebeck coefficient against doping and temperature", "of": {"carriers": "electrons"}, "method": {"name": "Boltzmann equation at a constant relaxation time, on r²SCAN's bands with spin–orbit coupling", "program": "The DFT code and BoltzTraP2 26.3.1", "known_error": "In our tests on 18 doped crystals with gaps under 1 eV in r²SCAN, it missed 76 measured coefficients by 24 μV/K in the median, and nine in ten by under 100."}, "notes": ["BoltzTraP2 interpolated the bands from 304 k-points that symmetry leaves distinct, and misses further points near the edges by about 3 meV.", "The undoped values hang on the gap, and the coefficient above all on the assumption that electrons and holes have the same relaxation time. At 300 K they hold only for a perfect crystal, since a real one's defects can outnumber so few carriers. At 300 K the coefficient can be tens of μV/K off, since the sums count no state over 18 kT from the Fermi level.", "Each mass is that of one parabolic band with as many electrons and the same conductivity or Seebeck coefficient. Those are of the electrons alone, and count the undoped crystal's own among them.", "The values without an axis are for grains of all orientations side by side.", "While one sign of carrier conducts, the coefficient depends on how the relaxation time changes with energy, and not on its length. The second set of values has scattering in proportion to the density of states, which in doped crystals missed measurements by more, nearly always falling short, and sometimes had the wrong sign.", "Doping only moves the Fermi level in the static crystal's bands, which is crude at 10²¹ per cm³. Phonon drag and polarons are left out, and whether the crystal can be so doped or so heated isn't calculated.", "The remaining notes are on the crystal's structure and ground state.", "r²SCAN puts Cu's and Ag's filled d levels too high, so such a compound's gap is typically 0.6 to 1.1 eV too narrow, and can close."], "caution": "Some of these results are doubtful; see the notes after them.", "values": {"net_doping_per_cm3": [1e+18, 1e+19, 1e+20, 1e+21], "seebeck_coefficient_microvolt_per_K": {"300 K": [-570, -373, -191, -68], "600 K": [-380, -468, -287, -122], "900 K": [-189, -263, -327, -159]}, "seebeck_coefficient_with_scattering_by_density_of_states_microvolt_per_K": {"300 K": [-503, -307, -130, -27], "600 K": [-446, -400, -214, -63], "900 K": [-286, -311, -264, -101]}, "seebeck_coefficient_by_axis_microvolt_per_K": {"a": {"300 K": [-565, -369, -190, -69], "600 K": [-396, -470, -289, -124], "900 K": [-203, -274, -329, -161]}, "b": {"300 K": [-575, -378, -195, -69], "600 K": [-413, -473, -290, -125], "900 K": [-224, -291, -332, -163]}, "c": {"300 K": [-568, -371, -188, -64], "600 K": [-323, -459, -280, -114], "900 K": [-131, -215, -316, -152]}}, "conductivity_over_relaxation_time_1e18_per_ohm_m_s": {"300 K": [0.039, 0.39, 3.8, 33], "600 K": [0.082, 0.36, 3.4, 31], "900 K": [0.78, 0.89, 3.2, 28]}, "conductivity_over_relaxation_time_by_axis_1e18_per_ohm_m_s": {"a": {"300 K": [0.037, 0.37, 3.5, 32], "600 K": [0.076, 0.34, 3.3, 29], "900 K": [0.73, 0.84, 3.0, 27]}, "b": {"300 K": [0.044, 0.44, 4.4, 39], "600 K": [0.093, 0.42, 4.0, 36], "900 K": [0.89, 1.0, 3.8, 33]}, "c": {"300 K": [0.036, 0.36, 3.4, 29], "600 K": [0.076, 0.32, 3.0, 26], "900 K": [0.72, 0.8, 2.7, 23]}}, "undoped_seebeck_coefficient_microvolt_per_K": {"300 K": -389, "600 K": -230, "900 K": -179}, "undoped_seebeck_coefficient_with_scattering_by_density_of_states_microvolt_per_K": {"300 K": -675, "600 K": -385, "900 K": -282}, "undoped_seebeck_coefficient_by_axis_microvolt_per_K": {"a": {"300 K": -425, "600 K": -254, "900 K": -193}, "b": {"300 K": -490, "600 K": -278, "900 K": -215}, "c": {"300 K": -248, "600 K": -153, "900 K": -120}}, "undoped_conductivity_over_relaxation_time_1e18_per_ohm_m_s": {"300 K": 9.7e-05, "600 K": 0.068, "900 K": 0.77}, "undoped_conductivity_over_relaxation_time_by_axis_1e18_per_ohm_m_s": {"a": {"300 K": 9.1e-05, "600 K": 0.062, "900 K": 0.72}, "b": {"300 K": 0.0001, "600 K": 0.075, "900 K": 0.87}, "c": {"300 K": 9.8e-05, "600 K": 0.065, "900 K": 0.71}}, "undoped_carriers_of_each_sign_per_cm3": {"300 K": 1700000000000000.0, "600 K": 1.3e+18, "900 K": 1.7e+19}, "fermi_level_above_the_conduction_band_bottom_eV": {"300 K": [-0.11, -0.04, 0.03, 0.17], "600 K": [-0.24, -0.15, -0.03, 0.15], "900 K": [-0.24, -0.22, -0.1, 0.11]}, "conductivity_mass_in_electron_masses": {"300 K": [0.72, 0.72, 0.75, 0.85], "600 K": [0.8, 0.81, 0.82, 0.92], "900 K": [0.91, 0.91, 0.92, 1.0]}, "seebeck_mass_in_electron_masses": {"300 K": [1.8, 1.8, 1.9, 2.3], "600 K": [2.1, 2.1, 2.1, 2.3], "900 K": [2.2, 2.2, 2.2, 2.2]}, "highest_power_factor_over_relaxation_time_1e10_W_per_m_K2_s": {"300 K": 17, "600 K": 46, "900 K": 70}, "doping_at_that_power_factor_per_cm3": {"300 K": 4e+20, "600 K": 7e+20, "900 K": 1e+21}, "seebeck_coefficient_at_that_power_factor_microvolt_per_K": {"300 K": -102, "600 K": -140, "900 K": -159}, "gap_of_these_bands_eV": 0.56}, "structure": {"cell": {"a": 7.002, "b": 7.135, "c": 9.988}, "sites": [["Cu", "4e", 0, 0.25, 0.6321], ["Co", "4c", 0.25, 0.25, 0.25], ["Sn", "4a", 0, 0, 0], ["S", "8h", 0, 0.0318, 0.2519], ["S", "8i", 0.2454, 0.25, 0.4804]], "relaxed_in": "r²SCAN", "starting_structure": "a calculated one from the Alexandria database"}, "ground_state": {"method": "r²SCAN", "program": "dft", "energy_above_hull_meV_per_atom": 3, "magnetic_order": "none"}, "notes_on_the_results": {"notes": ["The undoped crystal's own electrons and holes change the coefficient by 10 μV/K or more up to 10¹⁹ per cm³ at 600 K and up to 10²⁰ at 900 K, and the second set's often at heavier doping and lower temperature too. Those values hang on the gap, and on giving electrons and holes the same relaxation time. r²SCAN usually makes a gap too narrow.", "The bands have a gap of 0.56 eV, against a gap of 0.57 eV without spin–orbit coupling.", "Within 0.3 eV of their bottom, the conduction bands have minima at a point near k = (0.42, 0.53, 0) (4 valleys), at the zone-boundary point k = (0, 0, 1) (one valley, 0.04 eV higher), at the zone-boundary point k = (0, 0, 1) (one valley, 0.11 eV higher) and at Γ (one valley, 0.28 eV higher). Here k is in the reciprocal axes of the conventional cell. Valleys with a barrier of under 15 meV between them count as one.", "The highest power factor is sought among the dopings of 10¹⁷ to 10²¹ per cm³ that give the coefficient the carriers' own sign, and leave the Fermi level within 0.5 eV of the gap. At 900 K it is still rising at one of those limits."]}, "run_times": {"this_property": ["r²SCAN+SOC single point with band energies, 4 runs (14 atoms, 72 k-points): from 22 s (bands at 5 k-points) to 98 s (bands at 185 k-points) on 16 vCPUs (Intel Xeon), summing to 3.5 min.", "BoltzTraP2, band interpolation and Boltzmann transport (14 atoms, 13 bands, 304 irreducible k-points): 11 s on 4 vCPUs (AMD EPYC).", "BoltzTraP2, band interpolation and search for valleys (14 atoms, 13 bands, 304 irreducible k-points): 9 s on 4 vCPUs (AMD EPYC).", "Together these used 58 vCPU-minutes."]}}